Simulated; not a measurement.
{"formula": "PtSnSe", "space_group": "Pca2_1", "property": "orbital make-up of the electronic states", "method": {"name": "r²SCAN, with Löwdin's projections of the states", "program": "our DFT code", "known_error": "In our tests on 61 crystals, our DFT code and VASP agreed within 0.05 eV on a centre and 1 point on a share nine times in ten, but another choice of orbitals often changes a share by 10 to 60% of itself, and typically moves a centre by 0.1 eV, or by 0.3 for an early metal's d and 0.7 for a metal's p."}, "notes": ["Our DFT code projects the states on free atoms' orbitals, made orthogonal by Löwdin's method, and our own script averages over energy, so counts and shares are approximate.", "A shell's centre is the mean energy of the middle 80% of its filled states, over all its element's atoms, and its marks are the means around their 10% and 90% points. Its count includes its share of the bonds, so a formally empty shell has one too.", "Energies are from the valence-band top, and states are counted down to −12 eV, or −17 for Sn 5s, Sn 5p and Se 4p. A shell may have gaps between its marks, so its centre is a mean and needn't be a level. Weight in a distant band can pull a mark far out, and the centre too.", "The shares of the highest filled and the lowest empty state are means over any states that are degenerate with them. Those within 0.3 eV can differ, since a flatter band nearby can outweigh that state.", "The rest of the states lies in shells that aren't named, such as most elements' outer s, or in no orbital, as between the atoms. Most metals' empty p shells aren't projected on, so their neighbours' counts and shares take in part of that weight.", "These states are calculated without spin–orbit coupling, which would split Pt 5d, Se 4p and Sn 5p."], "caution": "The crystal's structure or ground state is in some doubt; see the notes after the results.", "structure": {"cell": {"a": 6.319, "b": 6.335, "c": 6.297}, "sites": [["Pt", "4a", 0.0009, 0.2457, 0], ["Sn", "4a", 0.1207, 0.6276, 0.1201], ["Se", "4a", 0.1223, 0.1286, 0.3783]], "relaxed_in": "r²SCAN", "starting_structure": "a calculated one from the Materials Cloud three-dimensional crystals database, as copied in the data set Massive Atomic Diversity"}, "values": {"filled_shells": {"Pt 5d": {"electrons_per_atom": 8.8, "centre_eV": -3.39, "lower_mark_eV": -5.3, "upper_mark_eV": -1.8}, "Sn 5s": {"electrons_per_atom": 1.5, "centre_eV": -7.18, "lower_mark_eV": -9.3, "upper_mark_eV": -2.8}, "Sn 5p": {"electrons_per_atom": 2.3, "centre_eV": -3.37, "lower_mark_eV": null, "upper_mark_eV": -0.8}, "Se 4p": {"electrons_per_atom": 4.4, "centre_eV": -3.43, "lower_mark_eV": -6.2, "upper_mark_eV": -0.8}}, "shares_within_0.3_eV_of_the_valence_band_top_percent": {"Se 4p": 49, "Sn 5p": 27, "Pt 5d": 15, "Sn 5s": 2, "the rest": 7}, "shares_within_0.3_eV_of_the_conduction_band_bottom_percent": {"Pt 5d": 39, "Se 4p": 21, "Sn 5s": 20, "Sn 5p": 9, "the rest": 11}, "shares_of_the_highest_filled_state_percent": {"Se 4p": 53, "Sn 5p": 27, "Pt 5d": 13, "Sn 5s": 1, "the rest": 6}, "shares_of_the_lowest_empty_state_percent": {"Pt 5d": 47, "Sn 5s": 22, "Se 4p": 13, "Sn 5p": 3, "the rest": 14}}, "ground_state": {"method": "r²SCAN", "program": "our DFT code", "energy_above_hull_meV_per_atom": 0, "magnetic_order": "none"}, "notes_on_the_results": {"notes": ["Part of Sn 5p lies far down, among the s bands, which pull its lower mark down to −8.5 eV, so that isn't given as a value.", "The remaining notes are on the crystal's structure and ground state.", "In r²SCAN, a gap as narrow as this crystal's is often half the real one, or less."]}, "run_times": {"this_property": ["Our DFT code, r²SCAN single point with density of states (12 atoms, 5×5×5 k-mesh, 9×9×9 k-mesh for the density of states): 29 s on 16 vCPUs (AMD EPYC)."]}}